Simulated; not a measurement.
{"material": "amorphous In₉₁Zn₉ oxide", "family": "amorphous oxide semiconductors", "design": {"base": "In", "second": "Zn", "second_percent": 9, "third": null, "third_percent": 0, "fourth": null, "fourth_percent": 0}, "nominal_atomic_percent": {"In": 37.07, "O": 59.27, "Zn": 3.67}, "method": "One cell of this glass, which learned potentials quenched from the melt and DFT then relaxed. One cell's values scatter about the glass's. Springs kept the hot anions from pairing. So fast a quench leaves more disorder than a real glass has, and the composition may really crystallise or unmix. VASP then calculated the cells in r²SCAN+rVV10 at one k-point, without spin. A cell counts as relaxed if no force is over 0.15 eV/Å. A learned potential proposes how the ions follow a strain or a field, and directions in which it slides are pinned. That can leave one cell's modulus a fifth too high. The moduli are Voigt's averages, an upper bound. Neighbours are counted within 1.32 times the cation's usual distance to its three nearest anions, and their means are over the cations. The mean bond length averages each kind of bond's median. The formation energy is from the elements' crystals and molecules, whose runs had their own cutoff and k-meshes, with no correction. The electrons' responses are plain r²SCAN's. The spectrum is of independent electrons on a finer mesh, with the empty bands raised by HSE06's shift. Tauc's line is fitted where α is 30,000 to 200,000 per cm, and no gap is given where it ends well below the cells' lowest transitions. The index is at 633 nm, from ε∞ in a finite field, with that spectrum's dispersion.", "check_against_measurements": {"summary": "Against measurements on dense films and bulk glasses of oxides and oxynitrides, this method's mean error, and its root-mean-square error in a change, were: density 1% low and 5% (45 cases); Young's modulus 18% low and 21% (29 cases); index 1% high and 3% (34 cases); dielectric constant κ 3% low and 37% (76 cases); Tauc gap 13% low and 23% (31 cases, and 1 with no value). Over amorphous materials of all sorts, they were 1% high and 2% for 50 bond lengths, and 1% high and 13% for 53 coordination numbers. No formation energy or thermal conductivity was compared.", "properties": {"density": {"bar": "met", "least_change_taken_as_resolved": "12%"}, "Young's modulus": {"bar": "missed, with an error in a change of 21% (23% among films), against a bar of 11% and 64% for predicting no change", "least_change_taken_as_resolved": "26%"}, "refractive index": {"bar": "missed, with an error in a change of 4.1% among films, against a bar of 3.5% and 19% for predicting no change", "least_change_taken_as_resolved": "7%"}, "dielectric constant κ": {"bar": "missed, with an error in a change of 37% (45% among films), against a bar of 15% and 90% for predicting no change", "least_change_taken_as_resolved": "57%"}, "mean bond length": {"bar": "missed, with an error in a change of 2.7% among films, against a bar of 2% and 22% for predicting no change", "least_change_taken_as_resolved": "4%"}, "mean coordination number": {"bar": "missed, with an error in a change of 13% (15% among films), against a bar of 10% and 69% for predicting no change", "least_change_taken_as_resolved": "17%"}}}, "atoms_in_the_cell": {"In": 38, "O": 60, "Zn": 3}, "density_g_per_cm3": 6.875, "youngs_modulus_gpa": 119.86, "mean_coordination": 5.634, "mean_bond_length_angstrom": 2.159, "formation_energy_ev_per_atom": -1.763, "bulk_modulus_gpa": 114.936, "shear_modulus_gpa": 45.19, "failures": [], "structure_from_the_learned_potential": {"cubic_cell_side_angstrom": 11.036, "positions_angstrom": {"In": [[4.241, 4.875, 6.691], [8.614, 10.62, 4.727], [7.706, 7.904, 2.709], [1.955, 7.974, 6.862], [3.649, 10.271, 0.787], [1.458, 7.117, 2.044], [9.614, 2.514, 6.72], [9.566, 7.784, 10.772], [4.809, 2.175, 1.651], [1.203, 9.204, 9.7], [7.7, 5.354, 5.471], [4.006, 3.433, 9.641], [6.89, 4.938, 1.105], [2.424, 10.055, 3.824], [1.124, 4.484, 8.875], [7.629, 2.414, 3.445], [6.108, 1.606, 6.745], [9.921, 4.563, 0.047], [3.715, 6.679, 9.553], [0.894, 5.076, 5.318], [4.622, 5.075, 3.537], [5.456, 9.797, 9.069], [6.78, 6.015, 9.034], [0.081, 1.672, 3.515], [7.076, 10.703, 0.592], [8.298, 8.771, 7.806], [7.088, 2.73, 9.58], [5.424, 8.036, 5.871], [2.954, 2.631, 4.865], [9.334, 0.298, 9.327], [5.623, 10.504, 3.616], [10.364, 10.034, 1.789], [10.202, 7.824, 5.037], [4.741, 7.512, 1.336], [2.126, 4.091, 1.356], [9.653, 5.894, 7.813], [0.397, 10.818, 6.526], [1.132, 1.512, 10.975]], "O": [[8.446, 7.188, 9.165], [1.969, 9.947, 7.693], [10.208, 9.273, 9.231], [10.736, 1.092, 8.02], [4.158, 9.547, 4.961], [0.524, 2.579, 1.686], [0.898, 10.929, 2.769], [0.338, 6.694, 6.551], [8.507, 3.438, 5.058], [0.091, 3.119, 10.082], [2.291, 0.68, 5.382], [6.903, 9.0, 4.552], [3.781, 7.101, 6.87], [6.074, 6.432, 2.539], [3.041, 2.404, 0.238], [6.905, 0.828, 4.891], [1.058, 9.089, 5.222], [6.214, 8.124, 7.84], [5.227, 0.08, 10.733], [9.174, 0.95, 2.84], [6.486, 0.974, 2.216], [8.684, 6.367, 3.915], [7.938, 4.517, 10.256], [6.127, 3.732, 2.798], [10.18, 0.998, 5.3], [4.144, 8.59, 10.418], [10.796, 4.209, 7.09], [0.402, 5.349, 1.396], [0.925, 3.148, 4.652], [0.391, 6.509, 3.784], [8.105, 1.387, 10.776], [10.418, 0.39, 0.185], [8.84, 3.736, 1.819], [3.875, 0.303, 2.627], [2.119, 10.78, 10.575], [8.727, 6.427, 1.152], [5.954, 9.206, 1.875], [5.384, 2.408, 8.518], [0.343, 8.397, 0.726], [3.276, 5.949, 2.021], [9.467, 9.095, 3.508], [4.841, 2.969, 5.698], [5.666, 6.363, 10.846], [10.696, 5.86, 9.61], [9.522, 9.673, 6.381], [5.17, 10.811, 7.292], [7.779, 4.83, 7.531], [5.676, 5.899, 5.311], [1.879, 7.412, 8.942], [3.445, 3.276, 2.873], [7.994, 1.741, 7.824], [8.541, 9.248, 1.002], [4.919, 5.235, 8.6], [7.557, 10.115, 9.313], [5.623, 3.377, 0.106], [8.683, 7.136, 6.402], [2.982, 4.926, 5.018], [2.732, 3.76, 7.825], [2.954, 8.68, 2.131], [2.659, 4.978, 10.395]], "Zn": [[3.45, 10.748, 6.6], [9.429, 1.941, 1.099], [9.842, 5.484, 2.669]]}}, "structure_relaxed_by_dft": {"cubic_cell_side_angstrom": 11.006, "positions_angstrom": {"In": [[4.239, 4.856, 6.671], [8.602, 10.598, 4.707], [7.687, 7.876, 2.694], [1.956, 7.941, 6.838], [3.629, 10.262, 0.796], [1.442, 7.093, 2.048], [9.61, 2.509, 6.714], [9.543, 7.748, 10.739], [4.798, 2.167, 1.637], [1.209, 9.148, 9.679], [7.672, 5.327, 5.451], [3.986, 3.41, 9.604], [6.871, 4.938, 1.106], [2.415, 10.02, 3.821], [1.143, 4.58, 8.859], [7.623, 2.414, 3.419], [6.102, 1.596, 6.725], [9.899, 4.539, 0.055], [3.726, 6.673, 9.467], [0.89, 5.062, 5.32], [4.605, 5.071, 3.527], [5.423, 9.779, 9.052], [6.761, 5.999, 9.007], [0.083, 1.67, 3.491], [7.057, 10.676, 0.58], [8.266, 8.754, 7.791], [7.067, 2.73, 9.551], [5.422, 8.013, 5.87], [2.946, 2.617, 4.844], [9.308, 0.293, 9.287], [5.605, 10.473, 3.611], [10.336, 10.006, 1.775], [10.163, 7.801, 5.034], [4.701, 7.494, 1.322], [2.12, 4.076, 1.339], [9.609, 5.881, 7.801], [0.412, 10.79, 6.521], [1.12, 1.514, 10.88]], "O": [[8.408, 7.177, 9.143], [1.986, 9.902, 7.691], [10.183, 9.235, 9.185], [10.738, 1.094, 8.013], [4.14, 9.475, 4.947], [0.501, 2.567, 1.647], [0.906, 10.899, 2.751], [0.322, 6.684, 6.551], [8.497, 3.419, 5.047], [0.115, 3.151, 10.019], [2.288, 0.671, 5.378], [6.891, 8.977, 4.534], [3.788, 7.079, 6.932], [6.042, 6.435, 2.541], [3.031, 2.381, 0.226], [6.885, 0.83, 4.877], [1.05, 9.059, 5.214], [6.184, 8.09, 7.843], [5.199, 0.107, 10.707], [9.151, 0.917, 2.819], [6.473, 0.975, 2.206], [8.654, 6.34, 3.909], [7.93, 4.507, 10.224], [6.114, 3.736, 2.803], [10.168, 0.999, 5.285], [4.086, 8.581, 10.363], [10.768, 4.212, 7.08], [0.403, 5.332, 1.39], [0.925, 3.147, 4.623], [0.39, 6.488, 3.788], [8.084, 1.391, 10.748], [10.397, 0.37, 0.153], [8.814, 3.719, 1.835], [3.858, 0.317, 2.647], [2.103, 10.745, 10.547], [8.692, 6.404, 1.16], [5.906, 9.196, 1.855], [5.358, 2.345, 8.505], [0.349, 8.367, 0.718], [3.255, 5.937, 2.018], [9.452, 9.063, 3.494], [4.831, 2.957, 5.682], [5.657, 6.376, 10.81], [10.64, 5.88, 9.614], [9.493, 9.661, 6.374], [5.192, 10.747, 7.245], [7.75, 4.789, 7.509], [5.654, 5.893, 5.306], [1.844, 7.337, 8.909], [3.433, 3.269, 2.86], [7.989, 1.722, 7.81], [8.51, 9.212, 0.992], [4.927, 5.173, 8.584], [7.52, 10.089, 9.302], [5.605, 3.386, 0.107], [8.63, 7.121, 6.387], [2.972, 4.941, 5.003], [2.707, 3.779, 7.79], [2.931, 8.661, 2.128], [2.677, 4.985, 10.374]], "Zn": [[3.455, 10.696, 6.587], [9.423, 1.928, 1.084], [9.816, 5.443, 2.676]]}}, "run_times": ["melt and quench on the learned potential PET-MAD-S 1.6, 5 runs (98 to 103 atoms): 2,167 to 8,448 s each on 16 vCPUs (AMD EPYC, Intel Xeon).", "r²SCAN+rVV10 relaxation in VASP, 6 runs (98 to 103 atoms): 786 to 6,295 s each on 16 vCPUs (AMD EPYC, Intel Xeon).", "r²SCAN response to a field in VASP, 4 runs (98 to 103 atoms): 2,109 to 2,562 s each on 16 vCPUs (AMD EPYC, Intel Xeon).", "r²SCAN+rVV10 force constants in VASP, 4 runs (98 to 103 atoms): 1,446 to 2,464 s each on 16 vCPUs (AMD EPYC).", "r²SCAN+rVV10 elastic constants in VASP, 6 runs (98 to 103 atoms): 2,240 to 4,182 s each on 16 vCPUs (AMD EPYC).", "HSE06 levels in VASP, 4 runs (98 to 103 atoms): 287 to 356 s each on 16 vCPUs (AMD EPYC, Intel Xeon).", "r²SCAN optical spectrum in VASP, 4 runs (98 to 103 atoms): 1,198 to 3,086 s each on 16 vCPUs (AMD EPYC, Intel Xeon).", "melt and quench on the learned potential PET-MAD-S 1.6 (101 atoms): 14,537 s on 4 vCPUs (AMD EPYC)."]}